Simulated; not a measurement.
{"formula": "Tl2OsI2Br4", "space_group": "C2/m", "property": "Bader charges", "method": {"name": "r²SCAN+rVV10, with Bader's analysis of the density", "program": "our DFT code", "known_error": "In our tests on over 100 crystals, our DFT code's and VASP's mean charges of an element differed by 0.01 e in the median, and by about 0.3 e at most, in perchlorates, where our DFT code's match a calculation with all the electrons."}, "notes": ["A Bader charge is not an oxidation state: in a salt it's usually smaller, and in an alloy it also counts how the atoms share the space.", "Our own script averages the atoms' charges, and gives any maximum of the density on a bond between two like atoms of a non-metal or metalloid to those atoms.", "The values leave out spin–orbit coupling.", "The remaining notes are on the crystal's structure and ground state.", "The crystal's structure is within 0.1 Å of space group I4/m.", "Without a U, the gap in r²SCAN+rVV10 of a compound with moments on an open d shell can be several times too narrow.", "The magnetic orders were compared without spin–orbit coupling, which is strong on Os, and can change which is lowest.", "r²SCAN+rVV10 can choose the wrong magnetic order, or give one to a crystal that really has none."], "values": {"mean_charges_e": {"Tl": 0.68, "Os": 0.96, "I": -0.3, "Br": -0.43}, "mean_basin_volumes_Å3": {"Tl": 30.6, "Os": 16.1, "I": 39.2, "Br": 32.1}}, "structure": {"cell": {"a": 10.094, "b": 11.21, "c": 7.109, "beta": 135.09}, "sites": [["Tl", "4h", 0, 0.2469, 0.5], ["Os", "2a", 0, 0, 0], ["I", "4g", 0, 0.2402, 0], ["Br", "4i", 0.189, 0, 0.8954], ["Br", "4i", 0.2932, 0, 0.4831]], "relaxed_in": "r²SCAN+rVV10", "starting_structure": "a calculated one from the Alexandria database"}, "ground_state": {"method": "r²SCAN+rVV10", "program": "our DFT code", "energy_above_hull_meV_per_atom": 18, "magnetic_order": "antiferromagnetic"}, "run_times": {"this_property": ["Our DFT code, r²SCAN+rVV10 single point with Bader charges (18 atoms, 192 k-points, spin-polarised): 80 s on 16 vCPUs (AMD EPYC)."]}}